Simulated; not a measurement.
{"formula": "MnB4", "space_group": "Pnnm", "property": "Raman spectrum", "method": {"name": "harmonic modes at Γ, from force constants by displacements in r²SCAN", "program": "The DFT code, with our own scripts for the modes and their symmetries", "known_error": "In our tests on 8 metals, half of 23 measured Raman lines were met within 2.1%, but three were 13 to 15% off."}, "notes": ["Only a few kinds of bond are examined in naming a mode's motion, so it may also stretch others.", "The lines' areas aren't calculated.", "Scattering by magnons is left out.", "The k-points can move a metal's low modes far: in our tests a denser mesh raised one by half in one metal, and made a large imaginary one real in another.", "The remaining notes are on the crystal's structure and ground state.", "r²SCAN can give a metal moments that are too large, or that the real one lacks, and can choose the wrong order."], "caution": "Some of these results are doubtful; see the notes after them.", "values": {"lines_allowed_by_symmetry": 12, "strongest_line_cm-1": null, "strongest_line_percent_of_area": null, "strongest_line_efficiency_1e-9_per_cm_per_sr": null, "total_efficiency_1e-9_per_cm_per_sr": null, "lines": [{"frequency_cm-1": 278, "symmetry": "Ag", "kinetic_energy_and_motion": "B 100%"}, {"frequency_cm-1": 430, "symmetry": "B3g", "kinetic_energy_and_motion": "B 100%"}, {"frequency_cm-1": 446, "symmetry": "B2g", "kinetic_energy_and_motion": "B 100%"}, {"frequency_cm-1": 537, "symmetry": "B1g", "kinetic_energy_and_motion": "B 100%"}, {"frequency_cm-1": 580, "symmetry": "Ag", "kinetic_energy_and_motion": "B 100%"}, {"frequency_cm-1": 693, "symmetry": "Ag", "kinetic_energy_and_motion": "B 100%; stretches B–B"}, {"frequency_cm-1": 699, "symmetry": "B2g", "kinetic_energy_and_motion": "B 100%; stretches B–B"}, {"frequency_cm-1": 737, "symmetry": "B1g", "kinetic_energy_and_motion": "B 100%"}, {"frequency_cm-1": 741, "symmetry": "B1g", "kinetic_energy_and_motion": "B 100%; stretches B–B"}, {"frequency_cm-1": 741, "symmetry": "B3g", "kinetic_energy_and_motion": "B 100%; stretches B–B"}, {"frequency_cm-1": 940, "symmetry": "B1g", "kinetic_energy_and_motion": "B 100%; stretches B–B"}, {"frequency_cm-1": 971, "symmetry": "Ag", "kinetic_energy_and_motion": "B 100%; stretches B–B"}], "optical_modes_by_where_symmetry_allows_them": {"Raman": "4Ag + 4B1g + 2B2g + 2B3g", "infrared": "2B1u + 5B2u + 5B3u", "neither Raman nor infrared": "3Au"}}, "structure": {"cell": {"a": 4.594, "b": 5.336, "c": 2.938}, "sites": [["Mn", "2a", 0, 0, 0], ["B", "4g", 0.1666, 0.3691, 0], ["B", "4g", 0.2345, 0.6835, 0]], "relaxed_in": "r²SCAN", "starting_structure": "a calculated one from the Materials Project"}, "ground_state": {"method": "r²SCAN", "program": "dft", "energy_above_hull_meV_per_atom": 0, "magnetic_order": "antiferromagnetic"}, "notes_on_the_results": {"notes": ["In r²SCAN the crystal has no gap, so any laser would be in resonance.", "A separate calculation of its harmonic spectrum, by frozen waves, found no imaginary mode at its own wavevectors."]}, "run_times": {"this_property": ["r²SCAN finite-difference Γ-point phonons with their ground state (10 atoms, 1,232 k-points, spin-polarised): 8.8 min on 16 vCPUs (AMD EPYC)."]}}